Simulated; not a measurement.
{"material": "amorphous Al₅₉Sc₃₄Hf₇ oxide", "nominal_atomic_percent": {"Al": 23.27, "Hf": 2.76, "O": 60.55, "Sc": 13.41}, "how_its_cells_were_made": "The learned potential PET-MAD-S 1.6 cooled 6 melts of about 100 atoms (starting temperature 3100 to 3600 K) at 68 to 220 K/ps, with its pressure corrected to DFT's, to 45% of their starting temperature, and then to 300 K in a few ps. VASP, in r²SCAN+rVV10 without spin, then relaxed each glass's atoms and volume at 0 K. Springs kept the hot anions from pairing. So fast a quench leaves more disorder than a real glass has, and the composition may really crystallise or unmix.", "cell": "Number 5 of 6. One cell's values scatter about the glass's.", "atoms_in_the_cell": {"Al": 23, "Hf": 3, "O": 60, "Sc": 13}, "structure": {"method": "A learned potential's quench, last relaxed in r²SCAN+rVV10 by our DFT code.", "cubic_cell_side_angstrom": 10.388, "positions_angstrom": {"Al": [[8.19, 3.49, 7.7], [8.4, 5.79, 5.83], [8.76, 0.92, 9.87], [5.65, 7.37, 10.23], [4.71, 8.69, 2.7], [1.88, 5.75, 3.5], [1.76, 1.52, 3.74], [9.86, 3.73, 2.7], [3.83, 1.9, 1.5], [6.91, 1.02, 1.39], [1.71, 9.01, 3.1], [2.67, 6.52, 9.23], [8.89, 3.58, 0.19], [0.87, 1.12, 1.01], [5.71, 3.35, 6.32], [7.08, 3.14, 3.62], [4.75, 5.4, 3.93], [8.53, 8.55, 0.71], [0.38, 2.36, 7.95], [6.31, 0.59, 7.88], [3.93, 4.93, 1.15], [3.68, 8.63, 7.32], [9.75, 2.58, 5.09]], "Hf": [[3.03, 1.17, 7.48], [9.39, 7.58, 3.68], [7.81, 8.69, 7.83]], "O": [[7.19, 7.47, 0.96], [9.76, 8.73, 7.11], [5.94, 4.37, 3.13], [6.83, 9.94, 6.39], [6.28, 2.24, 4.96], [2.1, 5.54, 5.22], [7.7, 6.38, 3.97], [4.22, 7.29, 8.84], [6.75, 2.37, 7.6], [8.01, 10.19, 0.81], [8.28, 4.25, 1.78], [1.86, 7.32, 2.6], [2.94, 9.79, 8.68], [10.38, 0.19, 10.2], [5.74, 9.78, 3.79], [2.17, 5.72, 7.79], [2.56, 1.19, 0.53], [5.91, 9.46, 8.88], [0.88, 0.69, 7.66], [1.07, 0.29, 2.6], [9.42, 0.89, 5.18], [5.17, 7.09, 3.43], [5.19, 0.8, 1.26], [10.19, 2.57, 1.3], [7.39, 7.19, 6.4], [9.76, 7.84, 1.72], [8.7, 3.62, 4.18], [1.99, 2.97, 7.78], [4.77, 1.41, 8.76], [3.39, 5.04, 2.86], [0.65, 2.84, 3.92], [9.7, 3.09, 6.74], [4.86, 4.91, 5.58], [7.29, 4.51, 6.46], [4.69, 8.51, 0.94], [7.48, 1.6, 2.88], [7.66, 4.31, 9.24], [4.19, 10.19, 6.49], [0.56, 8.7, 4.38], [9.91, 5.14, 10.37], [8.15, 8.96, 4.17], [1.91, 8.4, 6.91], [4.91, 4.33, 7.98], [9.94, 6.26, 5.07], [1.37, 7.59, 9.73], [9.07, 8.19, 9.46], [5.39, 5.76, 0.65], [6.8, 7.0, 8.82], [0.45, 5.2, 2.64], [2.57, 5.52, 0.28], [9.48, 2.53, 9.13], [4.41, 3.32, 0.68], [4.79, 7.65, 6.29], [2.09, 0.81, 5.31], [4.07, 2.46, 6.22], [7.47, 2.15, 0.14], [3.38, 1.95, 3.19], [3.33, 9.5, 3.41], [9.43, 5.75, 7.42], [8.07, 0.28, 8.42]], "Sc": [[5.73, 3.22, 9.44], [0.44, 9.97, 5.92], [6.99, 5.79, 2.1], [4.36, 10.1, 10.05], [0.87, 6.67, 6.56], [0.78, 6.4, 0.94], [5.63, 6.19, 7.34], [4.29, 0.7, 4.68], [7.52, 0.41, 4.62], [6.34, 8.08, 4.92], [8.7, 6.11, 9.17], [3.05, 4.35, 6.65], [0.71, 9.19, 8.76]]}}, "density": {"method": "The volume that VASP's r²SCAN+rVV10 gave after the learned potential's quench.", "known_error": "It was 4% from the measured density (root mean square) in 45 oxide glasses and dense films.", "g_per_cm3": 4.0}, "thermal_conductivity": {"method": "Calculated by the harmonic theory of Allen and Feldman, in r²SCAN+rVV10 without spin, by our plane-wave PAW DFT code. That relaxed the cell's atoms again at its volume, to 0.003 eV/Å, and found its force constants by perturbation theory, at 500 eV and Γ. They were interpolated to 4×4×4 wavevectors, with the long-ranged forces of the Born charges. A mode's diffusivity sums its couplings to the others by the heat flux, and we gave that sum's delta function a Gaussian's standard deviation of 1.4 meV, which is four spacings of the lower half of the modes. The modes have Bose–Einstein statistics, and the structure is frozen at every temperature. Anharmonicity, the long free paths of sound waves, any electrons' heat and a film's interfaces are left out.", "known_error": "It usually reads low, and it failed its check on films. For about 55 bulk oxide glasses at room temperature, it gave a median 0.8 of the measured value, and 0.65 to 1.1 for eight in ten. About a quarter of those were measured as diffusivities, which we multiplied by our own heat capacities. For 19 oxide and nitride films the median was 0.8 too, but that range was 0.5 to 1.6, and it predicted the changes between one laboratory's films no better than assuming none. In–Zn and In–Ga–Zn oxides read 0.45 to 0.75, and no oxide of Hf or Zr could be checked. Other temperatures are nearly unchecked, and the cold values can be much lower still, as Si₃N₄'s was at 100 K.", "at_300_k_w_per_m_k": 1.28, "along_x_y_and_z_at_300_k_w_per_m_k": [1.26, 1.27, 1.31], "by_temperature_w_per_m_k": {"100 K": 0.521, "150 K": 0.803, "200 K": 1.02, "250 K": 1.17, "300 K": 1.28, "400 K": 1.42, "500 K": 1.5, "600 K": 1.55}}, "dielectric_response": {"method": "Perturbation theory in r²SCAN+rVV10 by our DFT code, on a shifted 2×2×2 mesh, with the ions' part from the harmonic modes at Γ. One soft mode can dominate that part in a cell.", "known_error": "These weren't themselves checked against measurements. In 356 oxide cells both constants were a median 2% above those of a method in VASP, whose static constant erred by about 25% against measured oxides. That one was 1.6 to 1.8 times too high for five of nine films with much La or Zr, and only 0.4 to 0.6 of the four highest measured constants, those of Nb₂O₅, SrTa₂O₆, LaLuO₃ and a bismuth borate.", "electronic_dielectric_constant": 3.43, "static_dielectric_constant": 12.3, "mean_born_charges_e": {"Al": 2.84, "Hf": 4.57, "O": -2.09, "Sc": 3.59}}, "notes_on_the_results": {"remarks": ["1 of the 6 melts showed Bragg peaks at first, and ended amorphous only when cooled again, faster."]}, "run_times": ["r²SCAN+rVV10 relaxation, perturbation theory with a field and Allen–Feldman sums in our DFT code (99 atoms): 382 s on 16 vCPUs (AMD EPYC)."]}